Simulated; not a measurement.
{"formula": "Sr2Ir3ZnGe4", "space_group": "P-4m2", "property": "orbital make-up of the electronic states", "method": {"name": "r²SCAN, with Löwdin's projections of the states", "program": "our DFT code", "known_error": "In our tests on 61 crystals, our DFT code and VASP agreed within 0.05 eV on a centre and 1 point on a share nine times in ten, but another choice of orbitals often changes a share by 10 to 60% of itself, and typically moves a centre by 0.1 eV, or by 0.3 for an early metal's d and 0.7 for a metal's p."}, "notes": ["Our DFT code projects the states on free atoms' orbitals, made orthogonal by Löwdin's method, and our own script averages over energy, so counts and shares are approximate.", "A shell's centre is the mean energy of the middle 80% of its filled states, over all its element's atoms, and its marks are the means around their 10% and 90% points. Its count includes its share of the bonds, so a formally empty shell has one too.", "In our tests against measurement (in arXiv:1505.05245 and arXiv:2007.11150), r²SCAN put the d states of Zn and Cd 1.6 to 3.2 eV too high.", "Energies are from the Fermi level, and states are counted down to −12 eV, or −17 for Zn 3d, Ge 4s and Ge 4p. A shell may have gaps between its marks, so its centre is a mean and needn't be a level. Weight in a distant band can pull a mark far out, and the centre too.", "Densities of states are of both spins, and are converged to about 5%, except beside narrow peaks and in dips. Those at the Fermi level are averaged over about 0.1 eV, so beside a steep edge they take in its tail.", "The rest of the states lies in shells that aren't named, such as most elements' outer s, or in no orbital, as between the atoms. Most metals' empty p shells aren't projected on, so their neighbours' counts and shares take in part of that weight.", "The empty d shell of Sr is projected on for the shares, and not for the counts.", "The d shell of Sr is wide enough to take in part of the neighbours' states, so its weight at the Fermi level can be too high.", "These states are calculated without spin–orbit coupling, which would split Ir 5d."], "structure": {"cell": {"a": 4.308, "c": 10.317}, "sites": [["Sr", "2g", 0, 0.5, 0.2538], ["Ir", "1a", 0, 0, 0], ["Ir", "2g", 0, 0.5, 0.6226], ["Zn", "1b", 0.5, 0.5, 0], ["Ge", "1c", 0.5, 0.5, 0.5], ["Ge", "1d", 0, 0, 0.5], ["Ge", "2g", 0, 0.5, 0.8655]], "relaxed_in": "r²SCAN", "starting_structure": "a calculated one from the Alexandria database"}, "values": {"filled_shells": {"Ir 5d": {"electrons_per_atom": 8.2, "centre_eV": -2.76, "lower_mark_eV": -5.0, "upper_mark_eV": -1.0}, "Zn 3d": {"electrons_per_atom": 10.0, "centre_eV": -7.7, "lower_mark_eV": -7.9, "upper_mark_eV": -7.4}, "Ge 4s": {"electrons_per_atom": 1.5, "centre_eV": -9.14, "lower_mark_eV": -10.8, "upper_mark_eV": -3.7}, "Ge 4p": {"electrons_per_atom": 3.1, "centre_eV": -3.57, "lower_mark_eV": -6.4, "upper_mark_eV": -0.6}}, "states_at_the_fermi_level_per_eV_per_atom": 0.59, "mean_states_per_eV_per_atom_in_ranges_from_the_fermi_level": {"−1.5 to 0 eV": 0.53, "−0.3 to 0 eV": 0.57, "0 to 0.3 eV": 0.56, "0 to 1.5 eV": 0.41}, "shares_at_the_fermi_level_percent": {"Ir 5d": 39, "Ge 4p": 33, "Sr 4d": 17, "Ge 4s": 3, "the rest": 8}, "states_at_the_fermi_level_per_eV_per_atom_of_its_element": {"Sr 4d": 0.51, "Ir 5d": 0.77, "Zn 3d": 0.019, "Ge 4s": 0.04, "Ge 4p": 0.48}}, "ground_state": {"method": "r²SCAN", "program": "our DFT code", "energy_above_hull_meV_per_atom": 106, "magnetic_order": "none"}, "notes_on_the_results": {"notes": ["Within 1.5 eV of the Fermi level the density of states, per eV and atom and averaged over about 0.1 eV, is highest (0.63) at −1.25 eV. Within 1.5 eV of the Fermi level it is lowest (0.28) at +1.45 eV."]}, "run_times": {"this_property": ["Our DFT code, r²SCAN single point with density of states, 2 runs (10 atoms, 256 k-points, 1,575-point k-mesh for the density of states): 29 to 30 s each on 16 vCPUs (AMD EPYC).", "Of these, the runs added for the analysis of the shells (methods run: r²SCAN) used 7.7 vCPU-minutes.", "Of these, the runs added for the analysis of the Fermi level (methods run: r²SCAN) used 8.0 vCPU-minutes.", "A calculation may also rest on runs that weren't added for it."]}}